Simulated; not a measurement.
{"formula": "Ta3O8", "space_group": "Pmma", "property": "band gap", "method": {"name": "HSE06, without phonons or spin–orbit coupling", "program": "dft", "known_error": "In our tests HSE06 left no gap in two magnets that are measured to have one of about 1 eV or more."}, "notes": ["The calculation keeps the crystal's symmetry, so it could miss a gap that needs orbitals or charges to order, or atoms to pair.", "The remaining notes are on the crystal's structure and ground state.", "Without a U, r²SCAN can turn an insulating oxide or halide with moments into a metal.", "r²SCAN can give a metal moments that are too large, or that the real one lacks, and can choose the wrong order."], "caution": "Some of these results are doubtful; see the notes after them.", "structure": {"cell": {"a": 16.848, "b": 3.886, "c": 9.03}, "sites": [["Ta", "2e", 0.25, 0, 0.0584], ["Ta", "2e", 0.25, 0, 0.6915], ["Ta", "4i", 0.0596, 0, 0.8142], ["Ta", "4i", 0.1296, 0, 0.4011], ["O", "2a", 0, 0, 0], ["O", "2e", 0.25, 0, 0.4636], ["O", "2f", 0.25, 0.5, 0.0495], ["O", "2f", 0.25, 0.5, 0.6974], ["O", "4i", 0.0218, 0, 0.3338], ["O", "4i", 0.132, 0, 0.6254], ["O", "4i", 0.1673, 0, 0.2011], ["O", "4i", 0.175, 0, 0.88], ["O", "4j", 0.0613, 0.5, 0.8258], ["O", "4j", 0.129, 0.5, 0.4125]], "relaxed_in": "r²SCAN", "starting_structure": "a calculated one from the Alexandria database"}, "values": {"band_gap_eV": 0.0, "sizes_of_the_largest_moments_within_atomic_spheres_μB": {"O": 0.35}}, "ground_state": {"method": "r²SCAN", "program": "dft", "energy_above_hull_meV_per_atom": 91, "band_gap_eV": 0.0, "band_gap_with_spin_orbit_eV": 0.0, "magnetic_order": "ferromagnetic", "kind_of_order_is_decided_in_this_method": false}, "notes_on_the_results": {"notes": ["Neither spin has a gap at the Fermi level in HSE06.", "HSE06's run for the gap ends with other moments than the ground state's: the net moment per formula unit goes from 1.00 to 0.19 μB.", "The remaining notes are on the crystal's structure and ground state.", "The magnetic order is undecided, since the lowest states are too close to rank with confidence.", "The ground state's Fermi level lies about 0.5 eV below a gap of about 2.7 eV, with 4 holes between them for every 44 atoms."]}, "run_times": {"this_property": ["HSE06 single point with band energies (44 atoms, 30 k-points, bands at 13 k-points, spin-polarised): 62 min on 32 vCPUs (AMD EPYC).", "PBEsol+U single point (44 atoms, 6 k-points, spin-polarised): 33 s on 4 vCPUs (Intel Xeon Platinum 8488C).", "HSE06 single point (44 atoms, 30 k-points, spin-polarised): 55 min on 32 vCPUs (AMD EPYC).", "Together these used 63 vCPU-hours."]}}